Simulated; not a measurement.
{"formula": "Y2Rh3Ir", "space_group": "R-3m", "property": "optical response and colour of a metal", "method": {"name": "r²SCAN", "program": "dft", "known_error": "In our tests on 21 metals, its reflectance near 633 nm missed the measured one by 4 percentage points in the median, but by 19 to 28 in copper, TiN and AuAl₂, and in an earlier test by 38 in VN."}, "notes": ["The spectrum is that of independent particles, without local fields or spin–orbit coupling. The free electrons' damping isn't calculated, but taken as 0.1 eV. The transitions between bands are smeared by 0.1 eV, and their lifetimes, which would smooth peaks and dips, are left out.", "A reflectance is a flat surface's at normal incidence, and the colour is that of its mirror reflection in daylight. They and ε are means over polarisations. The film is free-standing and has that mean ε, and the sunlight is AM1.5G. The sphere is far smaller than the wavelength, and a value for a range is a mean over photon energy.", "The lowest plasmon is taken as the first energy at which ε₁ rises through zero with an ε₂ under 2, or under 5 if that zero is sharp. The strongest peak of energy loss can lie far higher. Over 8 eV ε₁ often grazes zero, so the plasmon can be many eV wide, and another zero could have counted. Its energy hasn't been tested against measurement."], "values": {"unscreened_plasma_energy_of_free_electrons_eV": 3.39, "polarisation_of_plasmon_and_onset": "none, as they are those of the mean ε", "lowest_plasmon_eV": 9.97, "interband_onset_eV": null, "reflectance_percent": {"450 nm": 63, "550 nm": 64, "633 nm": 68, "650 nm": 69}, "permittivity_at_633_nm": {"ε1": -13, "ε2": 30}, "interband_ε2": {"0.5 eV": 83, "0.75 eV": 71, "1 eV": 58, "1.25 eV": 52, "1.5 eV": 48, "2 eV": 29, "3 eV": 15, "5 eV": 7.3}, "plasmonic_quality_−ε1/ε2_at_633_nm": 0.42, "colour_CIELAB": {"L*": 84, "a*": 4, "b*": 2, "C*": 4}, "sunlight_absorbed_by_an_opaque_piece_percent": 33, "daylight_through_a_10_nm_film_percent": 17, "width_of_hyperbolic_range_eV": 0.0, "absorption_of_a_small_sphere_in_water_um2_per_um3": {"400 to 700 nm": 12, "700 to 1350 nm": 2.9}, "mean_interband_ε2_from_800_to_2500_nm": 61}, "structure": {"cell": {"a": 5.301, "c": 13.041}, "sites": [["Y", "6c", 0, 0, 0.3746], ["Rh", "9d", 0.5, 0, 0.5], ["Ir", "3a", 0, 0, 0]], "relaxed_in": "r²SCAN", "starting_structure": "a calculated one from the Alexandria database"}, "ground_state": {"method": "r²SCAN", "program": "dft", "energy_above_hull_meV_per_atom": 0, "magnetic_order": "none"}, "notes_on_the_results": {"notes": ["The free electrons' plasma energy is 3.39 eV (3.3 across c and 3.5 along c). The mean ε₁ first rises through zero at 0.48 eV, but with an ε₂ of 95 that is too damped to count as a plasmon. The lowest zero that is sharp, or has little loss, is the plasmon at 9.97 eV.", "The mean ε₂ of the transitions between bands is already over 1 at 0.3 eV, the lowest energy that is looked at, so no onset is given. A clear window, in which it stays under 1 just above the plasmon, is looked for only where the plasmon lies under 5 eV.", "At 633 nm, depending on the polarisation, it reflects 70% across c and 65% along c, a contrast of 4 points by the unrounded values.", "The absorption of a small sphere of it in water has no strong, clear peak between 0.5 and 5 eV, but rises to 70 μm² per μm³ by 5 eV. The sphere's plasmon needs ε₁ near −3.5 and a small ε₂.", "From 1.10 eV to 1.20 eV, ε₁ is negative for one polarisation and positive for another. But to count as hyperbolic it has to be larger in size than ε₂ in both, and no such range is 0.05 eV wide. Within that stretch it comes nearest at 1.14 eV, where ε is 3.8 + 59i across c and −5.0 + 64i along c."]}, "run_times": {"this_property": ["r²SCAN single point with independent-particle optics (6 atoms, 8×8×8 k-mesh, 108 bands, k·p interpolation between the k-points): 57 s on 4 vCPUs (AMD EPYC)."]}}